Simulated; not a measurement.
{"formula": "In2ZrNb2S6", "space_group": "R32", "property": "band gap", "method": {"name": "HSE06, without phonons or spin–orbit coupling", "program": "dft", "known_error": "In our tests HSE06 left no gap in two magnets that are measured to have one of about 1 eV or more."}, "notes": ["The calculation keeps the crystal's symmetry, so it could miss a gap that needs orbitals or charges to order, or atoms to pair.", "Spin–orbit coupling, which is left out, can open a gap in a partly filled 4d or 5d shell.", "An atomic sphere holds only a third to three quarters of a 4d or 5d ion's spin."], "caution": "The crystal's structure or ground state is in some doubt; see the notes after the results.", "values": {"band_gap_eV": 0.0, "sizes_of_the_largest_moments_within_atomic_spheres_μB": {"Nb": 0.21, "Zr": 0.14}}, "structure": {"cell": {"a": 5.934, "c": 24.258}, "sites": [["In", "6c", 0, 0, 0.1826], ["Zr", "3a", 0, 0, 0], ["Nb", "6c", 0, 0, 0.3337], ["S", "18f", 0.0006, 0.3447, 0.0643]], "relaxed_in": "r²SCAN+rVV10", "starting_structure": "a calculated one, made by putting other elements into a structure from the Materials Project or the Crystallography Open Database and relaxing it with the learned potential PET-OMat"}, "ground_state": {"method": "r²SCAN+rVV10", "program": "dft", "energy_above_hull_meV_per_atom": 84, "band_gap_eV": 0.0, "magnetic_order": "ferromagnetic", "kind_of_order_is_decided_in_this_method": false}, "notes_on_the_results": {"notes": ["Neither spin has a gap at the Fermi level in HSE06.", "The remaining notes are on the crystal's structure and ground state.", "The magnetic order is undecided, since the lowest states are too close to rank with confidence. DFT often gives a metal weak moments that the real one lacks, so this one's may not be real."]}, "run_times": {"this_property": ["HSE06 single point with band energies (11 atoms, 108 k-points, bands at 5 k-points, spin-polarised): 2.1 min on 16 vCPUs (AMD EPYC).", "HSE06 single point with band energies (11 atoms, 108 k-points, bands at 5 k-points, spin-polarised): 2.2 min on 32 vCPUs (AMD EPYC).", "PBEsol+U single point (11 atoms, 16 k-points, spin-polarised): 9 s on 4 vCPUs (Intel Xeon 6975P-C).", "PBEsol+U search for the lowest filling of the orbitals (11 atoms, 16 k-points, spin-polarised, light settings): 2.1 min on 4 vCPUs (Intel Xeon 6975P-C).", "PBEsol+U single point (11 atoms, 16 k-points, spin-polarised): 9 s on 4 vCPUs (AMD EPYC 9R45).", "Together these used 1.9 vCPU-hours."]}}